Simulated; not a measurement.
{"formula": "MnSe", "space_group": "P6_3mc", "property": "altermagnetism and spin splitting", "method": {"name": "r²SCAN", "program": "dft", "known_error": "Its classing of a given order agreed with a second analysis for all 137 antiferromagnets in our tests, so it is as sure as the calculated order and structure."}, "notes": ["These values belong to the calculated collinear order, which may well not be the real one, and another order would have others.", "The remaining notes are on the crystal's structure and ground state.", "r²SCAN can choose the wrong magnetic order, or give one to a crystal that really has none."], "caution": "The crystal's structure or ground state is in some doubt; see the notes after the results.", "values": {"is_altermagnet": false, "largest_spin_moment_within_a_sphere_μB": 4.26, "best_other_order_less_best_altermagnet_meV_per_magnetic_atom": -35}, "structure": {"cell": {"a": 4.132, "c": 6.769}, "sites": [["Mn", "2b", "1/3", "2/3", 0], ["Se", "2b", "1/3", "2/3", 0.3745]], "relaxed_in": "r²SCAN", "starting_structure": "a measured one from the Crystallography Open Database"}, "ground_state": {"method": "r²SCAN", "program": "dft", "energy_above_hull_meV_per_atom": 0, "magnetic_order": "antiferromagnetic"}, "notes_on_the_results": {"notes": ["In the calculated order, spins are opposed in 2/3 of the Mn–Mn pairs at 4.14 Å and in none at 5.85 Å. The real crystal's pattern can be another.", "It isn't an altermagnet, since a translation takes one spin's atoms to the other's, which makes the two spins' bands the same at every k-point. Of the orders that were searched, the best altermagnet lies 35 meV per Mn higher. That compares the best order of each sort on the structure and k-points of the search's rougher runs, and so leaves out what each gains by relaxing.", "The remaining notes are on the crystal's structure and ground state.", "In its magnetic order, a distortion strains the crystal by up to 0.5%, which is averaged out in the structure that is given.", "Without a U, the gap in r²SCAN of a compound with moments on an open d shell can be several times too narrow."]}}